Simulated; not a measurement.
{"formula": "NiMn4O8", "space_group": "C2/m", "property": "magnetic ordering temperature, exchange couplings and magnons", "method": {"name": "r²SCAN linear response, with a classical Monte Carlo", "program": "The DFT code and UppASD 6.0.2"}, "notes": ["These values belong to the calculated collinear order, which may well not be the real one, and another order would have others.", "The spins are turned slightly, with all the electrons free to relax, and the energy is mapped on E = −Σ J e·e over pairs of unit vectors, so a positive J favours parallel spins.", "The response leaves out the U with which the crystal was relaxed.", "The model leaves out anisotropy, which can hold a collinear order against a small gain.", "The Curie–Weiss temperature is much rougher than an ordering temperature, and can have the wrong sign where couplings compete.", "A coupling's neighbours are the number of such pairs that an atom of its first site has, on average.", "An element's sites are numbered as they come in the structure.", "The remaining notes are on the crystal's structure and ground state.", "In our tests on oxides, the gap in r²SCAN with a U missed measured ones by 0.5 eV on average, and was about as often too wide as too narrow.", "r²SCAN+U can choose the wrong magnetic order, or give one to a crystal that really has none."], "caution": "Some of these results are doubtful; see the notes after them.", "structure": {"cell": {"a": 9.719, "b": 5.674, "c": 6.759, "beta": 128.57}, "sites": [["Ni", "2a", 0, 0, 0], ["Mn", "4h", 0, 0.2521, 0.5], ["Mn", "4i", 0.2714, 0, 0.0047], ["O", "4i", 0.0196, 0, 0.7073], ["O", "4i", 0.4997, 0, 0.6912], ["O", "8j", 0.2074, 0.2308, 0.1422]], "relaxed_in": "r²SCAN+U (U = 2.4 eV on Ni and 1.7 eV on Mn)", "starting_structure": "a calculated one from the Alexandria database"}, "values": {"curie_temperature_K": null, "mean_field_temperature_K": null, "curie_weiss_temperature_K": -99, "model_keeps_the_order": false, "magnon_bandwidth_meV": null, "mean_spins_with_what_they_induce_μB": {"Ni": 1.81, "Mn1": 3.94, "Mn2": 2.96}, "chief_couplings": [{"pair": "Ni–Mn2", "distance_Å": 2.62, "neighbours": 2, "spins": "opposed", "J_meV": -4.0}, {"pair": "Ni–Mn2", "distance_Å": 3.62, "neighbours": 4, "spins": "opposed", "J_meV": -13.2}, {"pair": "Mn1–Mn1", "distance_Å": 2.81, "neighbours": 1, "spins": "parallel", "J_meV": -32.2}, {"pair": "Mn1–Mn1", "distance_Å": 2.86, "neighbours": 1, "spins": "parallel", "J_meV": -18.8}, {"pair": "Mn2–Mn2", "distance_Å": 2.86, "neighbours": 2, "spins": "parallel", "J_meV": 1.1}, {"pair": "Mn1–Mn2", "distance_Å": 2.97, "neighbours": 2, "spins": "parallel", "J_meV": 12.2}, {"pair": "Mn1–Mn2", "distance_Å": 3.07, "neighbours": 2, "spins": "parallel", "J_meV": 6.9}, {"pair": "Ni–Mn1", "distance_Å": 3.67, "neighbours": 4, "spins": "opposed", "J_meV": -6.1}, {"pair": "Ni–Mn1", "distance_Å": 4.07, "neighbours": 4, "spins": "opposed", "J_meV": -9.5}]}, "ground_state": {"method": "r²SCAN+U", "program": "dft", "energy_above_hull_meV_per_atom": 61, "magnetic_order": "ferrimagnetic"}, "notes_on_the_results": {"notes": ["In this calculation it is an insulator.", "All of one atom's couplings add up to: Ni +123, Mn1 +18.3, Mn2 +69.6 meV. In such a sum each counts as positive where it favours this order. The model fades them out between 7 and 14 Å, and each sum is of the faded ones, though the chief couplings are given whole. In the model, parallel spins lie 49 meV per spin above this order, with the structure held.", "Cooled in UppASD, the model ends in a spiral or canted state, 2.6 meV per spin below this order. That gain is 7.9% of the cooled state's energy. In that state the Mn1–Mn1 pairs at 2.81 Å that are parallel in this order have a mean cosine of −0.15, and the Mn1–Mn1 pairs at 2.86 Å that are parallel in this order have a mean cosine of −0.15.", "In a classical Monte Carlo (UppASD) the cooled state orders at 183 K, against 276 K in mean field. Since that state isn't the collinear order that was calculated, neither of its temperatures is given as a value. Couplings from small turns may not hold so far from the calculated order, so they suggest only that turning some spins would lower it. In a ferrimagnet the Curie–Weiss temperature describes only the susceptibility far above the transition, and says little about the transition itself.", "The response is on a k-mesh of 125 points, with a smearing of 0.05 eV.", "With the same couplings, quantum spins that all had one S would have mean-field and Curie–Weiss temperatures (S + 1)/S times as large as these classical ones. But the model's moments differ in size, and if the real spins do too, no such factor holds.", "For Cr, Mn, Fe and Ni, r²SCAN's couplings are usually too strong (judging by Alaei et al., arXiv:2504.15764). Classical spins order too low, which partly hides that in the temperature.", "The remaining notes are on the crystal's structure and ground state.", "Learned potentials relaxed some other structures of this formula and put them higher, and DFT didn't calculate them, so one may still be lower."]}, "run_times": {"this_property": ["r²SCAN single point (13 atoms, 100 k-points, spin-polarised, light settings): 23 s on 4 vCPUs (AMD EPYC).", "r²SCAN single point with exchange couplings (13 atoms, 5×5×5 k-mesh, spin-polarised): 83 s on 16 vCPUs (Intel Xeon).", "UppASD, classical Heisenberg Monte Carlo temperature scan with the model's ground state (5 spins and 985 couplings per cell, supercells of some thousands of spins): 4.0 min on 2 vCPUs (AMD EPYC).", "Together these used 32 vCPU-minutes."]}}